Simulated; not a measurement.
{"formula": "Ga2TeS2", "space_group": "Cc", "property": "point defect", "of": {"defect": "Te on S's site", "site": ["S", "4a", 0.0313, 0.4126, 0.1149]}, "method": {"name": "HSE06 supercell at one k-point, with the atoms held where r²SCAN+rVV10 left them after a search in PBEsol, and corrected for its size", "program": "VASP 6.6.1, with our DFT code for the band gap and the permittivities, and pydefect 0.10.1 for the correction", "known_error": "This sort of defect wasn't checked systematically, but donors' levels deeper than 0.1 eV were 0.3 eV from measured ones on average, and anion vacancies' 0.5 eV; it binds localised holes less deeply than our study in r²SCAN, by up to 2 eV in the widest gaps."}, "notes": ["Charges from +2 to −2 were calculated, in a supercell of 50 atoms whose images lie 10.5 Å apart. There, at one mean-value k-point, away from Γ, VASP relaxed 18 defect structures with PBEsol, and then, with r²SCAN+rVV10, the best at each charge that the defect held. A relaxation stops, often at its first step in the second functional, once it is predicted to gain under 4 meV more in the first or 8 meV in the second, and that gain is counted. One that runs out of steps may have up to 50 meV left. The size correction (after Kumagai and Oba) uses a static permittivity of 9.4 to 14.1 by axis. Of two sites it is on the one that is lowest at a charge of 0, by 0.09 eV in PBEsol. Its other charges were started only there, and on another site its levels may differ.", "An electron that might trap itself beside it wasn't sought. Only the nearest neighbours are listed, so longer bonds may be left out.", "The remaining notes are on the crystal's structure and ground state.", "The gap in r²SCAN+rVV10 is typically 20 to 30% too narrow, by our tests.", "With spin–orbit coupling a gap in r²SCAN+rVV10 is usually too narrow, so it needn't be nearer the real one than the gap without."], "caution": "Some of these results are doubtful; see the notes after them.", "values": {"host_band_gap_eV": 2.53, "stable_charges": [0], "transition_levels": []}, "structure": {"cell": {"a": 11.956, "b": 6.483, "c": 7.385, "beta": 119.77}, "sites": [["Ga", "4a", 0, 0.0707, 0], ["Ga", "4a", 0.1481, 0.4065, 0.4809], ["Te", "4a", 0.3529, 0.3598, 0.0979], ["S", "4a", 0.0313, 0.4126, 0.1149], ["S", "4a", 0.1877, 0.0886, 0.6061]], "relaxed_in": "r²SCAN+rVV10", "starting_structure": "a calculated one from the Open Quantum Materials Database"}, "ground_state": {"method": "r²SCAN+rVV10", "program": "our DFT code", "energy_above_hull_meV_per_atom": 58, "magnetic_order": "none"}, "notes_on_the_results": {"notes": ["VASP then ran HSE06 on five of the defect's structures and on the perfect cell, with the atoms held. Those are the states that were stable in r²SCAN or might become so, and the hybrid hasn't tested any other charge. The valence-band top is the perfect cell's highest level, moved by r²SCAN's step from its k-point to the true top, and the gap of 2.5 eV is HSE06's by our DFT code. These values leave out spin–orbit coupling, which narrows the ground state's gap by 0.11 eV.", "The defect is neutral at every Fermi level, with no level found in the gap. No positive state was found to be stable in the gap (though the crossing (+1/0) lies only 0.05 eV inside the valence band). No negative state was found to be stable in the gap (though the crossing (0/−2) lies only 0.08 eV inside the conduction band).", "Counting from the valence-band top, the study from r²SCAN+rVV10's energies, in the same gap, has (+1/0) at 0.02 eV; (0/−2) at 2.49 eV. That study's energy at a charge of +1 isn't plain r²SCAN's, whose self-interaction tends to spread a carrier. The trapped hole's energy is taken from its orbital, as calculated in the same structure without that carrier.", "At a charge of 0, it has 3 Ga at 2.59 to 2.66 Å, where S had 3 Ga at 2.34 to 2.38 Å, and lies 0.3 Å off the site.", "At a charge of −2 at least one starting structure didn't settle, or rearranged the whole cell, and is left out.", "HSE06 often makes so wide a gap too narrow, by a few tenths of an eV or, in the widest, by over 2 eV, so levels may lie further from one edge or both than is given, and one just inside the true gap may be missed.", "The remaining notes are on the crystal's structure and ground state.", "The crystal lies 58 meV per atom above another structure of this formula, one from the Materials Project in space group I4_1md."]}, "run_times": {"this_property": ["Our DFT code, r²SCAN single point, 2 runs (10 atoms): 8 s (36 k-points) and 23 s (180 k-points) on 4 vCPUs (AMD EPYC).", "Our DFT code, r²SCAN single point with band energies (10 atoms, 36 k-points, bands at 90 k-points): 10 s on 16 vCPUs (AMD EPYC).", "Our DFT code, r²SCAN single point with band energies, 3 runs (10 atoms): from 8 s (36 k-points, bands at 5 k-points) to 23 s (100 k-points, bands at 4 k-points) on 4 vCPUs, summing to 42 s.", "Our DFT code, HSE06 single point with band energies (10 atoms, 36 k-points, bands at 1 k-point): 84 s on 16 vCPUs (Intel Xeon).", "Our DFT code, r²SCAN DFPT Γ-point phonons, permittivity and Born charges with their ground state (10 atoms, 60 k-points, further k-points of its own for the field's response): 44 s on 16 vCPUs (AMD EPYC).", "pydefect, finite-size charge corrections, 24 runs: 2 to 4 s each on 4 vCPUs, summing to 63 s.", "Its runs, timed or not, include those on the perfect crystal, and the semilocal search for the defect's structures."]}}